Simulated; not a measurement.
{"formula": "Y4Ag", "space_group": "I4/m", "property": "magnetic ground state among collinear orders", "method": {"name": "r²SCAN", "program": "dft", "known_error": "On metals with no moment on V to Ni or in an f shell in our tests, it told rightly whether a magnet has a net moment or is an antiferromagnet in 4 of 7, gave moments to 7 of 18 that have no magnetic order, and made weak magnets' moments several times too large. Its competing phases and elements may have used any of our builds. Put on one zero, their energies agreed within 0.13 meV per atom in nine of ten, but about one magnetic run in fifty ended in another state."}, "notes": ["The moments are spins alone, and a site's is that within a sphere whose radius is about 0.4 of its atom's shortest bond."], "caution": "Some of these results are doubtful; see the notes after them.", "values": {"magnetic_order": "antiferromagnetic", "kind_of_order_is_decided_in_this_method": true, "net_moment_μB_per_formula_unit": 0.0, "site_moments_μB": {"Y": [0.08, -0.08]}, "list_of_orders": [{"order": "the ground state's order", "energy_meV_per_magnetic_atom": -5.5}, {"order": "no moments", "energy_meV_per_magnetic_atom": 0}]}, "structure": {"cell": {"a": 9.008, "c": 3.664}, "sites": [["Y", "8h", 0.2313, 0.4227, 0], ["Ag", "2a", 0, 0, 0]], "relaxed_in": "r²SCAN", "starting_structure": "a calculated one from the Alexandria database"}, "ground_state": {"method": "r²SCAN", "program": "dft", "energy_above_hull_meV_per_atom": 46}, "notes_on_the_results": {"notes": ["By their coarse meshes of k-points, the list's energies can be several meV off.", "Spins are opposed in all of the Y–Y pairs at 3.56 Å and in none at 3.61 Å. The spins form (210) layers 0.9 to 1.1 Å apart, two up and two down. Only some starts reach its moments, and DFT often gives such a metal moments that the real one lacks, so this one's may not be real.", "This is the lowest state found from eight collinear starts. The list's distances and energies, per Y, are from rougher runs with fewer k-points, on the structure relaxed from parallel spins. With the two compared states relaxed and with the full k-points, this state lies 7.1 meV per Y below the state without moments."]}}